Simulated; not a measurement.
{"formula": "C16H10Br2F4N6O2", "space_group": "P-1", "property": "relaxed structure and formation energy", "method": {"name": "r²SCAN+rVV10", "program": "dft", "known_error": "On molecular and organic crystals with hydrogen in our tests, none with a Hubbard U, it put 14 formation energies 0.1 eV per atom below their measured enthalpies, and made volumes 5% too small, on average. Its competing phases and elements may have used any of our builds. Put on one zero, their energies agreed within 0.13 meV per atom in nine of ten, but about one magnetic run in fifty ended in another state."}, "notes": ["The hull is built from a list of measured and predicted phases of these elements, in the same method. Most of those were relaxed by a learned potential and then loosely by DFT, which in a few left the potential's cell as it was.", "The formation energy leaves out zero-point energy, which matters with so much hydrogen, and in our tests those of compounds rich in N–H bonds lay 0.06 to 0.19 eV per atom below their measured enthalpies.", "The cohesive energy is relative to free atoms, and not to free molecules.", "An organic compound can lie far above the hull and still keep, since its bonds change only over high barriers.", "The groups are judged by their atoms' distances, and leave out bonds to metals.", "A label such as C1 counts that element's sites, in the structure's order.", "The formation energy is relative to graphite, H₂ molecules, O₂ molecules, N₂ molecules, solid Br₂ and F₂ molecules.", "Our list of phases has no other structure of this formula, so none was compared.", "In a crystal of molecules, the gap in r²SCAN+rVV10 was typically 35 to 45% narrower than by G₀W₀ in our tests."], "values": {"formation_energy_eV_per_atom": -0.286, "energy_above_hull_meV_per_atom": 302, "cohesive_energy_eV_per_atom": 4.98, "band_gap_eV": 2.76, "gap_is_direct": false, "least_direct_gap_eV": 2.89, "density_g_per_cm3": 2.1, "volume_Å3_per_atom": 10.94, "magnetic_order": "none", "covalent_groups_of_non_metals_per_formula_unit": {"C6Br2F4": 1, "C5H5N3O": 2}, "dimensions_of_bonding": 0, "is_polar": false, "nearest_neighbours_Å": {"H–N": 1.01, "C–H": 1.08, "C–O": 1.24, "C–F": 1.33, "C–N": 1.33, "C–C": 1.39, "C–Br": 1.88}, "neighbours": {"C1 and C4": "1 F at 1.33 Å and 2 C at 1.39 Å", "C2": "1 N at 1.34 Å and 2 C at 1.39 and 1.50 Å", "C3, C7 and C8": "1 H at 1.08 Å, 1 N at 1.33 to 1.34 Å and 1 C at 1.39 Å (N–C–C 121 to 122°)", "C5": "2 C at 1.39 Å (118° apart) and 1 Br at 1.88 Å", "C6": "1 O at 1.24 Å, 1 N at 1.33 Å (O–C–N 124°) and 1 C at 1.50 Å", "H1, H4 and H5": "1 C at 1.08 Å", "H2": "1 N at 1.01 Å, facing 1 O at 2.55 Å (N–H···O 143°)", "H3": "1 N at 1.03 Å, facing 1 O at 1.83 Å (N–H···O 174°)", "O": "1 C at 1.24 Å", "N1 and N3": "2 C at 1.33 to 1.34 Å (117° apart)", "N2": "2 H at 1.01 and 1.03 Å (121° apart) and 1 C at 1.33 Å", "Br": "1 C at 1.88 Å", "F1 and F2": "1 C at 1.33 Å"}, "lowest_mixture_of_other_formulas": [{"formula": "C", "share_of_atoms": 0.375}, {"formula": "NH4(HF)3F", "space_group": "R3c", "share_of_atoms": 0.3, "formation_energy_eV_per_atom": -1.365, "structure_is_from": "the Materials Project"}, {"formula": "NH4Br3", "space_group": "Pnma", "share_of_atoms": 0.125, "formation_energy_eV_per_atom": -0.467, "structure_is_by_analogy": true}, {"formula": "N2", "space_group": "P4_2/mnm", "share_of_atoms": 0.106, "formation_energy_eV_per_atom": -0.047, "structure_is_from": "the Materials Project"}, {"formula": "CO2", "space_group": "Pa-3", "share_of_atoms": 0.075, "formation_energy_eV_per_atom": -1.384, "structure_is_from": "the Materials Project"}, {"formula": "NH4Br", "space_group": "P-43m", "share_of_atoms": 0.019, "formation_energy_eV_per_atom": -0.6, "structure_is_from": "the Materials Project"}], "energy_above_that_mixture_meV_per_atom": 302}, "measured": ["Measured at an unlisted temperature: a = 5.216 Å, b = 5.738 Å, c = 16.463 Å, α = 98.28°, β = 90.05° and γ = 102.84° (Choquesillo-Lazarte et al., CrystEngComm, 2017; COD 7228841). The relaxed volume is 7.9% smaller. In the measured cell, the relaxed fractional coordinates put every atom but H within 0.19 Å of its measured place, and every H within 0.35 Å. A measured place of H is often rough, above all where it was found with X-rays, which hardly see H and put it too near the atom that it is bonded to.", "Measured: volume 11.88 Å³/atom (293 K, diffraction)."], "structure": {"cell": {"a": 4.987, "b": 5.652, "c": 16.213, "alpha": 98.03, "beta": 91.61, "gamma": 104.33}, "sites": [["C", "2i", -0.0033, 0.0555, 0.4201], ["C", "2i", 0.0529, 0.6241, 0.8689], ["C", "2i", 0.1538, 0.4355, 0.8269], ["C", "2i", 0.1398, 0.8304, 0.5194], ["C", "2i", 0.1382, 0.8845, 0.4385], ["C", "2i", 0.1781, 0.4344, 0.0742], ["C", "2i", 0.36, 0.9068, 0.8091], ["C", "2i", 0.4589, 0.718, 0.7664], ["H", "2i", 0.0687, 0.2457, 0.8361], ["H", "2i", 0.1832, 0.0731, 0.0541], ["H", "2i", 0.4287, 0.2708, 0.0011], ["H", "2i", 0.4473, 0.0976, 0.8016], ["H", "2i", 0.3761, 0.2408, 0.2756], ["O", "2i", 0.2718, 0.6507, 0.0619], ["N", "2i", 0.1548, 0.8601, 0.8596], ["N", "2i", 0.2708, 0.2437, 0.0406], ["N", "2i", 0.3566, 0.4824, 0.7747], ["Br", "2i", 0.328, 0.7377, 0.3562], ["F", "2i", -0.0152, 0.1096, 0.3429], ["F", "2i", 0.2757, 0.67, 0.5407]], "relaxed_in": "r²SCAN+rVV10", "before_relaxation": {"source": "a measured one from the Crystallography Open Database", "space_group": "P-1", "cell": {"a": 5.216, "b": 5.738, "c": 16.463, "alpha": 98.28, "beta": 90.05, "gamma": 102.84}, "sites": [["C", "2i", 0.0111, 0.0637, 0.4233], ["C", "2i", 0.0362, 0.6138, 0.8681], ["C", "2i", 0.1329, 0.4289, 0.8256], ["C", "2i", 0.1329, 0.8325, 0.5176], ["C", "2i", 0.1458, 0.8947, 0.4399], ["C", "2i", 0.185, 0.4381, 0.075], ["C", "2i", 0.3355, 0.8819, 0.8096], ["C", "2i", 0.4281, 0.6951, 0.7668], ["H", "2i", 0.0589, 0.271, 0.8334], ["H", "2i", 0.2023, 0.1069, 0.0506], ["H", "2i", 0.403, 0.2694, 0.0078], ["H", "2i", 0.414, 0.0399, 0.8029], ["H", "2i", 0.4338, 0.2691, 0.2683], ["O", "2i", 0.2774, 0.6475, 0.0634], ["N", "2i", 0.1376, 0.8435, 0.8602], ["N", "2i", 0.2738, 0.2494, 0.0404], ["N", "2i", 0.328, 0.4673, 0.7738], ["Br", "2i", 0.3459, 0.7582, 0.3597], ["F", "2i", 0.0164, 0.1286, 0.3478], ["F", "2i", 0.2637, 0.6706, 0.5378]]}}, "notes_on_the_results": {"notes": ["DFT reaches this structure both by itself and after a learned potential has taken the relaxation's first steps. No distortion of lower symmetry was looked for, except any that an order of spins or orbitals brings, so the crystal may be unstable against one.", "Its volume ends 8% smaller than in the measured structure from which it began. The calculation leaves out thermal and zero-point expansion.", "The strongest bonds, judged by their lengths, form separate C₅H₅ON₃ and C₆Br₂F₄ groups, and the shortest contact between those is H–O at 1.83 Å. That joins two of one kind of part, and not parts of different kinds. Between atoms other than H it is O–N at 2.85 Å.", "No moments survive from a start with parallel spins.", "The band gap is indirect, from the zone-boundary point k = (0.5, 0, 0) to the zone-boundary point k = (0, 0.5, −0.5). The least direct gap lies at the zone-boundary point k = (0, 0, 0.5). Here k is in the reciprocal axes of the conventional cell."]}, "run_times": {"relaxation_and_ground_state": ["The learned potential PET-MAD, first guess at the structure, which DFT may not use (40 atoms): 29 s on 4 vCPUs (AMD EPYC).", "r²SCAN+rVV10 single point, 2 runs (40 atoms, 24 k-points, spin-polarised): 13 to 14 s each on 16 vCPUs (AMD EPYC).", "r²SCAN+rVV10 relaxation, 5 runs (40 atoms): from 9 s (24 k-points, 2 steps) to 36 s (24 k-points, 16 steps) on 16 vCPUs (AMD EPYC), summing to 1.7 min.", "r²SCAN+rVV10 single point with band energies, 3 runs (40 atoms, 24 k-points): from 10 s (bands at 15 k-points) to 27 s (bands at 96 k-points) on 16 vCPUs (AMD EPYC), summing to 52 s.", "Together these used 51 vCPU-minutes."]}}